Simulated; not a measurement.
{"formula": "Rb2CrO3", "space_group": "C2/c", "property": "electric field gradients and quadrupole couplings", "method": {"name": "r²SCAN+U (U = 1 eV on Cr)", "program": "dft", "known_error": "In our tests on 74 crystals, none a known magnet or with a U, 83 quadrupole couplings lay typically 10% from the measured ones, but small ones can be far off, and in four salts with nearly degenerate d orbitals Fe's Mössbauer splittings were mostly 1.6 to 3 times too large."}, "notes": ["The gradients are for atoms at rest. Vzz is the tensor's principal value of largest size. A coupling is the size of eQVzz/h, for the isotope's tabulated quadrupole moment Q (Stone, IAEA, INDC(NDS)-0833, 2021). A site's number counts its element's sites in the structure's order.", "The gradients are those of the magnetic state, whose order, uneven filling of the orbitals or slight distortion can give a site a gradient or an asymmetry that the structure's symmetry forbids. Where it makes a site's atoms differ, the largest is given. An NQR line leaves out the hyperfine field of that order, which would split it.", "The remaining notes are on the crystal's structure and ground state.", "In our tests on oxides, the gap in r²SCAN with a U missed measured ones by 0.5 eV on average, and was about as often too wide as too narrow.", "r²SCAN+U can choose the wrong magnetic order, or give one to a crystal that really has none."], "caution": "The crystal's structure or ground state is in some doubt; see the notes after the results.", "values": {"sites": {"Rb": {"Vzz_1e21_V_per_m2": 6.27, "asymmetry": 0.45, "Vzz_axis": "at 84° to its shortest bond (to O)", "isotope": "87Rb", "quadrupole_coupling_size_MHz": 20.2, "highest_NQR_line_MHz": 10.5}, "Cr": {"Vzz_1e21_V_per_m2": -5.1, "asymmetry": 0.4, "isotope": "53Cr", "quadrupole_coupling_size_MHz": 18.5, "highest_NQR_line_MHz": 9.48}, "O1": {"Vzz_1e21_V_per_m2": -5.86, "asymmetry": 0.41, "isotope": "17O", "quadrupole_coupling_size_MHz": 3.63, "highest_NQR_line_MHz": 1.06}, "O2": {"Vzz_1e21_V_per_m2": 3.01, "asymmetry": 0.71, "isotope": "17O", "quadrupole_coupling_size_MHz": 1.86, "highest_NQR_line_MHz": 0.517}}}, "structure": {"cell": {"a": 10.313, "b": 7.317, "c": 5.432, "beta": 95.58}, "sites": [["Rb", "8f", 0.1617, 0.1451, 0.2248], ["Cr", "4e", 0, 0.5734, 0.25], ["O", "4e", 0, 0.8121, 0.25], ["O", "8f", 0.1156, 0.4648, 0.4748]], "relaxed_in": "r²SCAN+U (U = 1 eV on Cr)", "starting_structure": "a calculated one from the Alexandria database"}, "ground_state": {"method": "r²SCAN+U", "program": "dft", "energy_above_hull_meV_per_atom": 12, "magnetic_order": "ferromagnetic", "kind_of_order_is_decided_in_this_method": false}, "notes_on_the_results": {"notes": ["The remaining notes are on the crystal's structure and ground state.", "The magnetic order is undecided, since the lowest states are too close to rank with confidence.", "The electrons with a U may settle in several states, and this is the lowest that a search found in this cell."]}, "run_times": {"this_property": ["r²SCAN+U single point with electric field gradients (12 atoms, 192 k-points, spin-polarised): 20 s on 16 vCPUs (Intel Xeon)."]}}